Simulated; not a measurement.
{"formula": "MoCoNi6", "space_group": "Amm2", "property": "magnetocrystalline anisotropy and orbital moments", "method": {"name": "r²SCAN with spin–orbit coupling, in the projected form, by second variation, summed by tetrahedra", "program": "dft", "known_error": "On 20 ferromagnetic metals in our tests, given their measured structures and orders, it had the measured easy direction for 16 and the anisotropy constant within a factor of two for 10, but another order can reverse its sign. r²SCAN has no unique form for spins that can tilt. On 60 random magnets with small cells, in the DFT code but with smearing, older PAW data and coarser k-meshes, the spin–orbit part in its multicollinear form, which we trust less, differed from the projected form's by a median of 21%, and had the other sign for 6. In the projected form, second variation came within 10% of self-consistent runs for 56 of the 58 of those that had both."}, "notes": ["The anisotropy field is 2K/M, the magnetic hardness is √(K/μ₀M²), and the bound on the energy product is for a coercivity as large as that field.", "The anisotropy is for 0 K, and includes the dipolar energy. We haven't tested the orbital moments against measurements.", "An element's sites are numbered as they come in the structure.", "The remaining notes are on the crystal's structure and ground state.", "r²SCAN puts the magnetic metals Cr, Fe and Co too low in energy beside many of their compounds, so one that has been made can seem unstable, most of all where that element is among its competing phases.", "r²SCAN can give a metal moments that are too large, or that the real one lacks, and can choose the wrong order."], "structure": {"cell": {"a": 3.494, "b": 7.166, "c": 7.077}, "sites": [["Mo", "2a", 0, 0, 0], ["Co", "2b", 0.5, 0, 0.255], ["Ni", "2a", 0, 0, 0.4988], ["Ni", "2b", 0.5, 0, 0.7483], ["Ni", "4d", 0, 0.2494, 0.25], ["Ni", "4e", 0.5, 0.2484, 0.5003]], "relaxed_in": "r²SCAN", "starting_structure": "a calculated one from the Alexandria database"}, "values": {"anisotropy_constant_MJ_per_m3": 0.11, "anisotropy_energy_meV_per_magnetic_atom": 0.03, "easy_axis": "b", "hard_axis": "a", "direction_is_clear_of_the_k_point_error": true, "anisotropy_field_T": 0.77, "magnetic_hardness_parameter": 1.04, "bound_on_the_energy_product_kJ_per_m3": 25, "spin_magnetisation_T": 0.35, "orbital_moments_μB": {"spins along b": {"Mo": -0.002, "Co": 0.067, "Ni1": 0.071, "Ni2": 0.014, "Ni3": 0.016, "Ni4": 0.013}, "spins along c": {"Mo": 0.002, "Co": 0.065, "Ni1": 0.076, "Ni2": 0.006, "Ni3": 0.013, "Ni4": 0.005}}}, "ground_state": {"method": "r²SCAN", "program": "dft", "energy_above_hull_meV_per_atom": 80, "magnetic_order": "ferromagnetic"}, "notes_on_the_results": {"notes": ["Spin–orbit coupling is added to the collinear state by second variation. In r²SCAN the spin moments within atomic spheres are Mo −0.21, Co 1.66, Ni1 0.80, Ni2 −0.10, Ni3 0.26, Ni4 0.17 μB. The magnetic atoms are taken to be those of Co and Ni1.", "The easiest direction is b. Spins along c cost 0.0296 meV per magnetic atom more, and along a, the hardest, 0.1054. The barrier between the first two is K = 0.107 MJ/m³, to within about 0.043 from the k-points and how they are summed.", "In meV per magnetic atom, the energy along c less that along b is made of +0.041 from spin–orbit coupling in second variation with smearing, −0.012 from removing the smearing and +0.001 from the dipolar fields between the atoms (without a sample's shape). Half the change in each element's spin–orbit energy is Mo +0.020, Co −0.002, Ni +0.016. That splits what two elements cause together equally between them, and would add up to the first part if second order were exact.", "Orbital moments are means over a site's atoms, projected on orthogonalised (Löwdin) atomic orbitals, in second variation, and positive where parallel to the atom's spin.", "The dipolar part is summed over the spin density of the run without spin–orbit coupling. It leaves out each atom's field on itself, taking an atom to be all the points that lie nearest to it. With touching spheres as the atoms, it would be +0.0008 meV per magnetic atom, in place of +0.0005.", "In its projected form, r²SCAN sees the spin density only along the direction that is being tested, so a tilt of the spins away from that direction has no exchange field.", "The finest k-mesh has 11,664 points. The directions' energies are summed on it by tetrahedra, which have no smearing but converge more slowly with the k-mesh. The density, the spin and orbital moments and the elements' shares have a Gaussian smearing of 0.1 eV. The PAW data and the cutoff, of 561 eV, are the defaults of the DFT code."]}, "run_times": {"this_property": ["r²SCAN single point (8 atoms, 432 k-points, spin-polarised): 47 s on 4 vCPUs (Intel Xeon).", "NumPy and SciPy, dipolar sum over the spin density: 4 s on 4 vCPUs (Intel Xeon).", "r²SCAN single point with force-theorem magnetic anisotropy, continued from the converged state, 2 runs (8 atoms, 432 k-points, spin-polarised): 6.7 min (3,456-point k-mesh for the non-self-consistent bands) and 14 min (11,664-point k-mesh for the non-self-consistent bands) on 4 vCPUs (Intel Xeon).", "Together these used 88 vCPU-minutes."]}}